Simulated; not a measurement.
{"material": "amorphous Ti₀.₇Ca₀.₃O₁.₇ on 4H-SiC", "family": "amorphous insulators on GaN and silicon carbide", "design": {"channel": "4H-SiC", "host": "Ti", "guest": "Ca", "share": 0.3, "nitrogen": 0}, "what": "one periodic stack of amorphous Ti₀.₇Ca₀.₃O₁.₇ and 4H-SiC(0001), with two interfaces", "formula": "Ca11Ti26C120H24O75Si120", "method": "Quenched from the melt with the learned potential PET-MAD, and partly relaxed in r²SCAN with the channel's inner planes held. The barriers use this stack's line-up, HSE06 edges for the channel, and dielectric-dependent PBE0 edges for the vibrating glass. The channel is two mirrored halves, whose backs are capped with hydrogen and face each other across a gap.", "check_against_measurements": {"summary": "Barriers for holes were compared with 18 photoemission values from three groups, mostly of simple oxides on GaN. A change of insulator within one group's values was 0.63 eV off, against 1.03 eV for predicting no change, but among the metal oxides alone it was hardly better than predicting no change. Barriers for electrons failed the same check (1.6 eV off, no better than no change), and oxynitrides, the interface's own dipole and the other properties are unchecked.", "properties": {"barrier for holes": {"bar": "missed, with an error in a change of 0.63 eV, where 0.5 was allowed and predicting no change gives 1.03", "least_change_taken_as_resolved": "0.65 eV"}}, "failed": {"barrier for electrons": "an error in a change of 1.63 eV, against a bar of 0.50 and 1.60 for predicting no change"}}, "known_limit": "Against 12 measured cases on GaN and SiC, ten of this method's conduction edges were within about 0.8 eV, as often high as low. MgO's was about 3 eV too low, and that of an oxide of Al and Ti 1.5 eV too high. So a change in the barrier for electrons between insulators was no better than predicting none.", "caveats": ["By our own rule, a cell is partly crystallised if its cations' strongest Bragg peak is over half a perfect crystal's. Glassy ones have 0.15 to 0.4 of it, and some lie between.", "The hybrid's gaps of these glasses can miss those of real films by about 2 eV either way. Silica's is 9.9 eV against a measured 8.9 (Afanas'ev and Stesmans, 2000), and MgO's barriers on GaN are 2.3 eV for holes and 0.1 for electrons, against a measured 1.2 and 2.8 (Supardan and colleagues, 2019)."], "quench_ps": 14.1, "partly_crystallised": false, "strongest_bragg_peak_of_the_cations": 0.265, "barriers_ev": {"electrons": -0.674, "holes": 2.64}, "r2scan_gap_at_one_k_point_ev": 1.292, "largest_force_left_ev_angstrom": 0.041, "structure_from_learned_potential": {"lattice_angstrom": [[9.228, 5.328, 0.0], [-9.228, 5.328, 0.0], [0.0, 0.0, 44.516]], "sites_fractional": [["Si", 0.0001, 0.4978, 0.6152], ["Si", 0.1675, 0.8351, 0.6178], ["Si", 0.9992, 0.9991, 0.6149], ["Si", 0.1659, 0.3328, 0.6153], ["Si", 0.3313, 0.6645, 0.6159], ["Si", 0.3386, 0.1676, 0.6154], ["Si", 0.5003, 0.4966, 0.6155], ["Si", 0.6691, 0.8337, 0.6156], ["Si", 0.5018, 0.9985, 0.616], ["Si", 0.6666, 0.3317, 0.6149], ["Si", 0.8343, 0.6628, 0.6157], ["Si", 0.8371, 0.1659, 0.616], ["C", 0.1655, 0.6671, 0.602], ["C", 0.335, 0.9992, 0.602], ["C", 0.169, 0.1661, 0.602], ["C", 0.3344, 0.4985, 0.6016], ["C", 0.501, 0.8317, 0.6018], ["C", 0.5018, 0.3331, 0.6006], ["C", 0.6671, 0.6654, 0.6023], ["C", 0.8333, 0.9995, 0.6009], ["C", 0.6691, 0.1657, 0.6021], ["C", 0.8338, 0.4972, 0.6009], ["C", 0.0001, 0.8321, 0.602], ["C", 0.0001, 0.3324, 0.6008], ["Si", 0.1662, 0.667, 0.5595], ["Si", 0.3334, 0.9995, 0.5595], ["Si", 0.1672, 0.1666, 0.5593], ["Si", 0.3335, 0.4997, 0.5593], ["Si", 0.5001, 0.8332, 0.5594], ["Si", 0.5002, 0.3333, 0.5587], ["Si", 0.6667, 0.6665, 0.5594], ["Si", 0.833, 1.0, 0.5589], ["Si", 0.6672, 0.1665, 0.5594], ["Si", 0.8335, 0.4995, 0.5589], ["Si", 0.0001, 0.8329, 0.5595], ["Si", 0.9997, 0.3332, 0.5589], ["C", 0.1667, 0.5, 0.545], ["C", 0.3333, 0.8333, 0.545], ["C", 0.1667, 1.0, 0.545], ["C", 0.3333, 0.3333, 0.545], ["C", 0.5, 0.6667, 0.545], ["C", 0.5, 0.1667, 0.545], ["C", 0.6667, 0.5, 0.545], ["C", 0.8333, 0.8333, 0.545], ["C", 0.6667, 1.0, 0.545], ["C", 0.8333, 0.3333, 0.545], ["C", 0.0, 0.6667, 0.545], ["C", 0.0, 0.1667, 0.545], ["Si", 0.1667, 0.5, 0.5025], ["Si", 0.3333, 0.8333, 0.5025], ["Si", 0.1667, 1.0, 0.5025], ["Si", 0.3333, 0.3333, 0.5025], ["Si", 0.5, 0.6667, 0.5025], ["Si", 0.5, 0.1667, 0.5025], ["Si", 0.6667, 0.5, 0.5025], ["Si", 0.8333, 0.8333, 0.5025], ["Si", 0.6667, 1.0, 0.5025], ["Si", 0.8333, 0.3333, 0.5025], ["Si", 0.0, 0.6667, 0.5025], ["Si", 0.0, 0.1667, 0.5025], ["C", 0.1667, 0.6667, 0.4883], ["C", 0.3333, 0.0, 0.4883], ["C", 0.1667, 0.1667, 0.4883], ["C", 0.3333, 0.5, 0.4883], ["C", 0.5, 0.8333, 0.4883], ["C", 0.5, 0.3333, 0.4883], ["C", 0.6667, 0.6667, 0.4883], ["C", 0.8333, 0.0, 0.4883], ["C", 0.6667, 0.1667, 0.4883], ["C", 0.8333, 0.5, 0.4883], ["C", 0.0, 0.8333, 0.4883], ["C", 0.0, 0.3333, 0.4883], ["Si", 0.1667, 0.6667, 0.4459], ["Si", 0.3333, 0.0, 0.4459], ["Si", 0.1667, 0.1667, 0.4459], ["Si", 0.3333, 0.5, 0.4459], ["Si", 0.5, 0.8333, 0.4459], ["Si", 0.5, 0.3333, 0.4459], ["Si", 0.6667, 0.6667, 0.4459], ["Si", 0.8333, 0.0, 0.4459], ["Si", 0.6667, 0.1667, 0.4459], ["Si", 0.8333, 0.5, 0.4459], ["Si", 0.0, 0.8333, 0.4459], ["Si", 0.0, 0.3333, 0.4459], ["C", 1.0, 0.5, 0.4319], ["C", 0.1667, 0.8333, 0.4319], ["C", 0.0, 0.0, 0.4319], ["C", 0.1667, 0.3333, 0.4319], ["C", 0.3333, 0.6667, 0.4319], ["C", 0.3333, 0.1667, 0.4319], ["C", 0.5, 0.5, 0.4319], ["C", 0.6667, 0.8333, 0.4319], ["C", 0.5, 1.0, 0.4319], ["C", 0.6667, 0.3333, 0.4319], ["C", 0.8333, 0.6667, 0.4319], ["C", 0.8333, 0.1667, 0.4319], ["Si", 1.0, 0.5, 0.3894], ["Si", 0.1667, 0.8333, 0.3894], ["Si", 0.0, 0.0, 0.3894], ["Si", 0.1667, 0.3333, 0.3894], ["Si", 0.3333, 0.6667, 0.3894], ["Si", 0.3333, 0.1667, 0.3894], ["Si", 0.5, 0.5, 0.3894], ["Si", 0.6667, 0.8333, 0.3894], ["Si", 0.5, 1.0, 0.3894], ["Si", 0.6667, 0.3333, 0.3894], ["Si", 0.8333, 0.6667, 0.3894], ["Si", 0.8333, 0.1667, 0.3894], ["C", 0.1667, 0.6667, 0.3752], ["C", 0.3333, 0.0, 0.3752], ["C", 0.1667, 0.1667, 0.3752], ["C", 0.3333, 0.5, 0.3752], ["C", 0.5, 0.8333, 0.3752], ["C", 0.5, 0.3333, 0.3752], ["C", 0.6667, 0.6667, 0.3752], ["C", 0.8333, 0.0, 0.3752], ["C", 0.6667, 0.1667, 0.3752], ["C", 0.8333, 0.5, 0.3752], ["C", 0.0, 0.8333, 0.3752], ["C", 0.0, 0.3333, 0.3752], ["H", 0.1667, 0.6667, 0.3512], ["H", 0.3333, 0.0, 0.3512], ["H", 0.1667, 0.1667, 0.3512], ["H", 0.3333, 0.5, 0.3512], ["H", 0.5, 0.8333, 0.3512], ["H", 0.5, 0.3333, 0.3512], ["H", 0.6667, 0.6667, 0.3512], ["H", 0.8333, 0.0, 0.3512], ["H", 0.6667, 0.1667, 0.3512], ["H", 0.8333, 0.5, 0.3512], ["H", 0.0, 0.8333, 0.3512], ["H", 0.0, 0.3333, 0.3512], ["Si", 0.0023, 0.5045, 0.9966], ["Si", 0.1667, 0.84, 0.9994], ["Si", 0.9958, 0.0048, 0.9979], ["Si", 0.1687, 0.3406, 0.9985], ["Si", 0.3341, 0.6767, 0.9992], ["Si", 0.3389, 0.1756, 0.9986], ["Si", 0.5012, 0.5034, 0.0012], ["Si", 0.6684, 0.8381, 0.9992], ["Si", 0.5019, 0.0051, 0.0026], ["Si", 0.6673, 0.338, 0.9999], ["Si", 0.8339, 0.6713, 0.0004], ["Si", 0.834, 0.1715, 0.0017], ["C", 0.1644, 0.6712, 0.0132], ["C", 0.3333, 0.0058, 0.0139], ["C", 0.1674, 0.1701, 0.0121], ["C", 0.3346, 0.5063, 0.0138], ["C", 0.5031, 0.8381, 0.0145], ["C", 0.5018, 0.3373, 0.0149], ["C", 0.6674, 0.6714, 0.0141], ["C", 0.833, 0.0033, 0.0146], ["C", 0.6686, 0.1734, 0.015], ["C", 0.836, 0.5039, 0.0128], ["C", 0.9998, 0.8397, 0.0134], ["C", 0.0019, 0.3395, 0.0133], ["Si", 0.1656, 0.6669, 0.0558], ["Si", 0.3327, 0.001, 0.0564], ["Si", 0.1667, 0.1671, 0.0555], ["Si", 0.3333, 0.5009, 0.0561], ["Si", 0.5007, 0.8336, 0.0566], ["Si", 0.5, 0.3336, 0.0568], ["Si", 0.6667, 0.6677, 0.0565], ["Si", 0.8334, 0.0002, 0.0565], ["Si", 0.6672, 0.1681, 0.057], ["Si", 0.8343, 0.5006, 0.0559], ["Si", 0.0001, 0.8348, 0.0561], ["Si", 0.0009, 0.3352, 0.056], ["C", 0.1667, 0.5, 0.0706], ["C", 0.3333, 0.8333, 0.0706], ["C", 0.1667, 1.0, 0.0706], ["C", 0.3333, 0.3333, 0.0706], ["C", 0.5, 0.6667, 0.0706], ["C", 0.5, 0.1667, 0.0706], ["C", 0.6667, 0.5, 0.0706], ["C", 0.8333, 0.8333, 0.0706], ["C", 0.6667, 1.0, 0.0706], ["C", 0.8333, 0.3333, 0.0706], ["C", 0.0, 0.6667, 0.0706], ["C", 0.0, 0.1667, 0.0706], ["Si", 0.1667, 0.5, 0.1131], ["Si", 0.3333, 0.8333, 0.1131], ["Si", 0.1667, 1.0, 0.1131], ["Si", 0.3333, 0.3333, 0.1131], ["Si", 0.5, 0.6667, 0.1131], ["Si", 0.5, 0.1667, 0.1131], ["Si", 0.6667, 0.5, 0.1131], ["Si", 0.8333, 0.8333, 0.1131], ["Si", 0.6667, 1.0, 0.1131], ["Si", 0.8333, 0.3333, 0.1131], ["Si", 0.0, 0.6667, 0.1131], ["Si", 0.0, 0.1667, 0.1131], ["C", 0.1667, 0.6667, 0.1273], ["C", 0.3333, 0.0, 0.1273], ["C", 0.1667, 0.1667, 0.1273], ["C", 0.3333, 0.5, 0.1273], ["C", 0.5, 0.8333, 0.1273], ["C", 0.5, 0.3333, 0.1273], ["C", 0.6667, 0.6667, 0.1273], ["C", 0.8333, 0.0, 0.1273], ["C", 0.6667, 0.1667, 0.1273], ["C", 0.8333, 0.5, 0.1273], ["C", 0.0, 0.8333, 0.1273], ["C", 0.0, 0.3333, 0.1273], ["Si", 0.1667, 0.6667, 0.1697], ["Si", 0.3333, 0.0, 0.1697], ["Si", 0.1667, 0.1667, 0.1697], ["Si", 0.3333, 0.5, 0.1697], ["Si", 0.5, 0.8333, 0.1697], ["Si", 0.5, 0.3333, 0.1697], ["Si", 0.6667, 0.6667, 0.1697], ["Si", 0.8333, 0.0, 0.1697], ["Si", 0.6667, 0.1667, 0.1697], ["Si", 0.8333, 0.5, 0.1697], ["Si", 0.0, 0.8333, 0.1697], ["Si", 0.0, 0.3333, 0.1697], ["C", 1.0, 0.5, 0.1837], ["C", 0.1667, 0.8333, 0.1837], ["C", 0.0, 0.0, 0.1837], ["C", 0.1667, 0.3333, 0.1837], ["C", 0.3333, 0.6667, 0.1837], ["C", 0.3333, 0.1667, 0.1837], ["C", 0.5, 0.5, 0.1837], ["C", 0.6667, 0.8333, 0.1837], ["C", 0.5, 1.0, 0.1837], ["C", 0.6667, 0.3333, 0.1837], ["C", 0.8333, 0.6667, 0.1837], ["C", 0.8333, 0.1667, 0.1837], ["Si", 1.0, 0.5, 0.2262], ["Si", 0.1667, 0.8333, 0.2262], ["Si", 0.0, 0.0, 0.2262], ["Si", 0.1667, 0.3333, 0.2262], ["Si", 0.3333, 0.6667, 0.2262], ["Si", 0.3333, 0.1667, 0.2262], ["Si", 0.5, 0.5, 0.2262], ["Si", 0.6667, 0.8333, 0.2262], ["Si", 0.5, 1.0, 0.2262], ["Si", 0.6667, 0.3333, 0.2262], ["Si", 0.8333, 0.6667, 0.2262], ["Si", 0.8333, 0.1667, 0.2262], ["C", 0.1667, 0.6667, 0.2404], ["C", 0.3333, 0.0, 0.2404], ["C", 0.1667, 0.1667, 0.2404], ["C", 0.3333, 0.5, 0.2404], ["C", 0.5, 0.8333, 0.2404], ["C", 0.5, 0.3333, 0.2404], ["C", 0.6667, 0.6667, 0.2404], ["C", 0.8333, 0.0, 0.2404], ["C", 0.6667, 0.1667, 0.2404], ["C", 0.8333, 0.5, 0.2404], ["C", 0.0, 0.8333, 0.2404], ["C", 0.0, 0.3333, 0.2404], ["H", 0.1667, 0.6667, 0.2644], ["H", 0.3333, 0.0, 0.2644], ["H", 0.1667, 0.1667, 0.2644], ["H", 0.3333, 0.5, 0.2644], ["H", 0.5, 0.8333, 0.2644], ["H", 0.5, 0.3333, 0.2644], ["H", 0.6667, 0.6667, 0.2644], ["H", 0.8333, 0.0, 0.2644], ["H", 0.6667, 0.1667, 0.2644], ["H", 0.8333, 0.5, 0.2644], ["H", 0.0, 0.8333, 0.2644], ["H", 0.0, 0.3333, 0.2644], ["O", 0.8895, 0.4461, 0.8938], ["O", 0.5973, 0.3209, 0.8446], ["O", 0.8534, 0.1625, 0.6531], ["Ti", 0.5229, 0.3589, 0.9388], ["O", 0.6944, 0.2823, 0.7569], ["O", 0.9897, 0.4143, 0.7662], ["O", 0.6555, 0.3385, 0.9629], ["Ti", 0.495, 0.3385, 0.6781], ["O", 0.8459, 0.5774, 0.7554], ["O", 0.7937, 0.8786, 0.9054], ["O", 0.9622, 0.7567, 0.9083], ["O", 0.4565, 0.676, 0.8922], ["Ti", 0.0232, 0.3102, 0.7941], ["O", 0.1331, 0.7887, 0.779], ["O", 0.1643, 0.8555, 0.9627], ["O", 0.4877, 0.1332, 0.7085], ["O", 0.832, 0.6387, 0.6519], ["O", 0.3255, 0.66, 0.6516], ["O", 0.5003, 0.4843, 0.653], ["Ti", 0.6529, 0.4855, 0.8261], ["O", 0.9754, 0.0093, 0.9609], ["Ti", 0.5029, 0.5386, 0.8822], ["Ti", 0.3224, 0.3309, 0.7888], ["O", 0.6125, 0.6493, 0.7211], ["O", 0.9451, 0.6244, 0.7047], ["Ti", 0.94, 0.7268, 0.784], ["Ca", 0.1667, 0.0278, 0.684], ["O", 0.1484, 0.4354, 0.8957], ["O", 0.8662, 0.9063, 0.8375], ["Ca", 0.9849, 0.6578, 0.8634], ["Ti", 0.7513, 0.9711, 0.819], ["O", 0.0867, 0.1187, 0.8632], ["Ti", 0.3556, 0.7731, 0.8807], ["O", 0.5064, 0.4956, 0.9643], ["Ca", 0.483, 0.6623, 0.6836], ["O", 0.1518, 0.6838, 0.9009], ["Ti", 0.8352, 0.978, 0.6786], ["O", 0.5194, 0.4635, 0.7969], ["Ca", 0.1598, 0.1829, 0.931], ["O", 0.0117, 0.1654, 0.702], ["O", 0.4023, 0.0068, 0.7714], ["Ti", 0.801, 0.7267, 0.9272], ["Ti", 0.0777, 0.0003, 0.8307], ["O", 0.5074, 0.0159, 0.9665], ["Ti", 0.8614, 0.4219, 0.7402], ["O", 0.4096, 0.8228, 0.7046], ["Ti", 0.0123, 0.3119, 0.6801], ["O", 0.8553, 0.6061, 0.8169], ["O", 0.3577, 0.1815, 0.6522], ["Ti", 0.2131, 0.0006, 0.7706], ["O", 0.2218, 0.412, 0.8074], ["O", 0.0037, 0.5015, 0.9592], ["O", 0.3545, 0.4752, 0.7532], ["Ca", 0.9345, 0.0182, 0.7477], ["O", 0.1478, 0.3324, 0.6515], ["O", 0.6511, 0.556, 0.9128], ["O", 0.3674, 0.9016, 0.9126], ["Ti", 0.537, 0.9958, 0.6927], ["Ti", 0.8311, 0.4947, 0.6762], ["Ca", 0.3543, 0.1933, 0.8708], ["O", 0.5128, 0.0019, 0.6526], ["O", 0.8705, 0.3513, 0.7021], ["Ti", 0.521, 0.0639, 0.9285], ["O", 0.8777, 0.8648, 0.7033], ["O", 0.708, 0.0004, 0.7036], ["O", 0.6717, 0.0568, 0.914], ["O", 0.1376, 0.8838, 0.8421], ["Ti", 0.0359, 0.4954, 0.9176], ["O", 0.1736, 0.3498, 0.9623], ["Ti", 0.1652, 0.8576, 0.9223], ["O", 0.6604, 0.3367, 0.6519], ["Ti", 0.2272, 0.3492, 0.7278], ["O", 0.3693, 0.223, 0.7588], ["O", 0.4401, 0.9107, 0.8552], ["O", 0.6821, 0.841, 0.653], ["Ti", 0.1829, 0.4438, 0.8532], ["Ca", 0.3458, 0.8291, 0.8101], ["O", 0.2538, 0.1556, 0.8114], ["O", 0.1688, 0.4555, 0.7053], ["O", 0.9451, 0.1486, 0.9097], ["Ca", 0.7191, 0.2368, 0.8748], ["O", 0.8698, 0.1123, 0.7919], ["Ca", 0.5611, 0.6698, 0.7695], ["O", 0.6433, 0.605, 0.8532], ["O", 0.146, 0.9871, 0.7349], ["O", 0.9892, 0.0002, 0.6514], ["O", 0.5816, 0.8467, 0.8019], ["O", 0.9986, 0.3493, 0.834], ["Ti", 0.8046, 0.0231, 0.9394], ["O", 0.0265, 0.9426, 0.7895], ["O", 0.7678, 0.0679, 0.8544], ["O", 0.2096, 0.025, 0.9071], ["Ti", 0.8932, 0.0292, 0.8774], ["O", 0.9892, 0.4851, 0.6527], ["O", 0.536, 0.2247, 0.9084], ["Ti", 0.5024, 0.1712, 0.7491], ["O", 0.3351, 0.6932, 0.9638], ["O", 0.1244, 0.2403, 0.7633], ["Ca", 0.1797, 0.6829, 0.6854], ["O", 0.6841, 0.847, 0.9618], ["O", 0.35, 0.422, 0.8565], ["Ca", 0.3482, 0.5389, 0.9376], ["O", 0.3909, 0.3677, 0.9095], ["O", 0.2361, 0.6346, 0.8477], ["O", 0.808, 0.7749, 0.7616], ["O", 0.3611, 0.2009, 0.9614], ["O", 0.17, 0.8468, 0.6541], ["O", 0.3434, 0.3106, 0.7017], ["Ti", 0.7882, 0.679, 0.7231], ["O", 0.6695, 0.455, 0.7018], ["O", 0.8318, 0.6767, 0.9638], ["O", 0.8259, 0.1626, 0.965]]}, "structure_after_r2scan": {"lattice_angstrom": [[9.228, 5.328, 0.0], [-9.228, 5.328, 0.0], [0.0, 0.0, 44.516]], "sites_fractional": [["Si", 0.9992, 0.4962, 0.6152], ["Si", 0.1667, 0.8333, 0.6174], ["Si", 0.9978, 0.9969, 0.6152], ["Si", 0.1654, 0.3317, 0.6152], ["Si", 0.3306, 0.6633, 0.6159], ["Si", 0.3367, 0.165, 0.6155], ["Si", 0.499, 0.4948, 0.6151], ["Si", 0.6663, 0.8306, 0.6154], ["Si", 0.5005, 0.9962, 0.6158], ["Si", 0.6653, 0.3297, 0.6148], ["Si", 0.832, 0.6606, 0.615], ["Si", 0.8364, 0.1643, 0.6161], ["C", 0.1646, 0.6653, 0.6021], ["C", 0.3343, 0.9979, 0.602], ["C", 0.1675, 0.1644, 0.6024], ["C", 0.3335, 0.4972, 0.6017], ["C", 0.4996, 0.8299, 0.6018], ["C", 0.5002, 0.3309, 0.6008], ["C", 0.6654, 0.6635, 0.6021], ["C", 0.8321, 0.9975, 0.6013], ["C", 0.6684, 0.164, 0.6024], ["C", 0.8329, 0.4953, 0.6008], ["C", 0.9989, 0.8307, 0.6021], ["C", 0.9995, 0.3309, 0.6011], ["Si", 0.166, 0.6667, 0.5595], ["Si", 0.3333, 0.9994, 0.5594], ["Si", 0.167, 0.1662, 0.5594], ["Si", 0.3333, 0.4994, 0.5592], ["Si", 0.4999, 0.8327, 0.5593], ["Si", 0.4999, 0.3329, 0.5587], ["Si", 0.6662, 0.6662, 0.5592], ["Si", 0.8328, 0.9996, 0.559], ["Si", 0.6673, 0.1662, 0.5594], ["Si", 0.8335, 0.4991, 0.5588], ["Si", 1.0, 0.8327, 0.5594], ["Si", 0.9996, 0.3329, 0.5589], ["C", 0.1667, 0.5, 0.545], ["C", 0.3333, 0.8333, 0.545], ["C", 0.1667, 1.0, 0.545], ["C", 0.3333, 0.3333, 0.545], ["C", 0.5, 0.6667, 0.545], ["C", 0.5, 0.1667, 0.545], ["C", 0.6667, 0.5, 0.545], ["C", 0.8333, 0.8333, 0.545], ["C", 0.6667, 1.0, 0.545], ["C", 0.8333, 0.3333, 0.545], ["C", 0.0, 0.6667, 0.545], ["C", 0.0, 0.1667, 0.545], ["Si", 0.1667, 0.5, 0.5025], ["Si", 0.3333, 0.8333, 0.5025], ["Si", 0.1667, 1.0, 0.5025], ["Si", 0.3333, 0.3333, 0.5025], ["Si", 0.5, 0.6667, 0.5025], ["Si", 0.5, 0.1667, 0.5025], ["Si", 0.6667, 0.5, 0.5025], ["Si", 0.8333, 0.8333, 0.5025], ["Si", 0.6667, 1.0, 0.5025], ["Si", 0.8333, 0.3333, 0.5025], ["Si", 0.0, 0.6667, 0.5025], ["Si", 0.0, 0.1667, 0.5025], ["C", 0.1667, 0.6667, 0.4883], ["C", 0.3333, 0.0, 0.4883], ["C", 0.1667, 0.1667, 0.4883], ["C", 0.3333, 0.5, 0.4883], ["C", 0.5, 0.8333, 0.4883], ["C", 0.5, 0.3333, 0.4883], ["C", 0.6667, 0.6667, 0.4883], ["C", 0.8333, 0.0, 0.4883], ["C", 0.6667, 0.1667, 0.4883], ["C", 0.8333, 0.5, 0.4883], ["C", 0.0, 0.8333, 0.4883], ["C", 0.0, 0.3333, 0.4883], ["Si", 0.1667, 0.6667, 0.4459], ["Si", 0.3333, 0.0, 0.4459], ["Si", 0.1667, 0.1667, 0.4459], ["Si", 0.3333, 0.5, 0.4459], ["Si", 0.5, 0.8333, 0.4459], ["Si", 0.5, 0.3333, 0.4459], ["Si", 0.6667, 0.6667, 0.4459], ["Si", 0.8333, 0.0, 0.4459], ["Si", 0.6667, 0.1667, 0.4459], ["Si", 0.8333, 0.5, 0.4459], ["Si", 0.0, 0.8333, 0.4459], ["Si", 0.0, 0.3333, 0.4459], ["C", 1.0, 0.5, 0.4319], ["C", 0.1667, 0.8333, 0.4319], ["C", 0.0, 0.0, 0.4319], ["C", 0.1667, 0.3333, 0.4319], ["C", 0.3333, 0.6667, 0.4319], ["C", 0.3333, 0.1667, 0.4319], ["C", 0.5, 0.5, 0.4319], ["C", 0.6667, 0.8333, 0.4319], ["C", 0.5, 1.0, 0.4319], ["C", 0.6667, 0.3333, 0.4319], ["C", 0.8333, 0.6667, 0.4319], ["C", 0.8333, 0.1667, 0.4319], ["Si", 1.0, 0.5, 0.3894], ["Si", 0.1667, 0.8333, 0.3894], ["Si", 0.0, 0.0, 0.3894], ["Si", 0.1667, 0.3333, 0.3894], ["Si", 0.3333, 0.6667, 0.3894], ["Si", 0.3333, 0.1667, 0.3894], ["Si", 0.5, 0.5, 0.3894], ["Si", 0.6667, 0.8333, 0.3894], ["Si", 0.5, 1.0, 0.3894], ["Si", 0.6667, 0.3333, 0.3894], ["Si", 0.8333, 0.6667, 0.3894], ["Si", 0.8333, 0.1667, 0.3894], ["C", 0.1667, 0.6667, 0.3752], ["C", 0.3333, 0.0, 0.3752], ["C", 0.1667, 0.1667, 0.3752], ["C", 0.3333, 0.5, 0.3752], ["C", 0.5, 0.8333, 0.3752], ["C", 0.5, 0.3333, 0.3752], ["C", 0.6667, 0.6667, 0.3752], ["C", 0.8333, 0.0, 0.3752], ["C", 0.6667, 0.1667, 0.3752], ["C", 0.8333, 0.5, 0.3752], ["C", 0.0, 0.8333, 0.3752], ["C", 0.0, 0.3333, 0.3752], ["H", 0.1667, 0.6667, 0.3512], ["H", 0.3333, 0.0, 0.3512], ["H", 0.1667, 0.1667, 0.3512], ["H", 0.3333, 0.5, 0.3512], ["H", 0.5, 0.8333, 0.3512], ["H", 0.5, 0.3333, 0.3512], ["H", 0.6667, 0.6667, 0.3512], ["H", 0.8333, 0.0, 0.3512], ["H", 0.6667, 0.1667, 0.3512], ["H", 0.8333, 0.5, 0.3512], ["H", 0.0, 0.8333, 0.3512], ["H", 0.0, 0.3333, 0.3512], ["Si", 0.001, 0.5013, 0.9974], ["Si", 0.1657, 0.8359, 0.9996], ["Si", 0.995, 0.0021, 0.999], ["Si", 0.1669, 0.3376, 0.9984], ["Si", 0.3334, 0.6732, 0.9992], ["Si", 0.3374, 0.172, 0.9996], ["Si", 0.5012, 0.4999, 0.0011], ["Si", 0.6658, 0.8359, 0.0005], ["Si", 0.5002, 0.0023, 0.0026], ["Si", 0.6671, 0.3355, 0.0007], ["Si", 0.833, 0.6695, 0.0003], ["Si", 0.8326, 0.1682, 0.0014], ["C", 0.1642, 0.6684, 0.0132], ["C", 0.3319, 0.0024, 0.014], ["C", 0.1665, 0.1684, 0.0123], ["C", 0.3342, 0.5032, 0.0134], ["C", 0.5005, 0.8357, 0.0148], ["C", 0.5012, 0.3346, 0.0152], ["C", 0.6665, 0.6688, 0.014], ["C", 0.8321, 0.0015, 0.015], ["C", 0.6676, 0.1702, 0.0149], ["C", 0.8354, 0.5027, 0.0129], ["C", 0.9994, 0.837, 0.0133], ["C", 0.0004, 0.3362, 0.0133], ["Si", 0.1656, 0.6664, 0.0559], ["Si", 0.3324, 0.0003, 0.0565], ["Si", 0.1665, 0.1668, 0.0557], ["Si", 0.3333, 0.5004, 0.056], ["Si", 0.5001, 0.8332, 0.0568], ["Si", 0.4999, 0.3332, 0.057], ["Si", 0.6665, 0.6671, 0.0565], ["Si", 0.8332, 0.0, 0.0568], ["Si", 0.6671, 0.1675, 0.057], ["Si", 0.8342, 0.5005, 0.056], ["Si", 0.9999, 0.8341, 0.0561], ["Si", 0.0004, 0.3343, 0.056], ["C", 0.1667, 0.5, 0.0706], ["C", 0.3333, 0.8333, 0.0706], ["C", 0.1667, 1.0, 0.0706], ["C", 0.3333, 0.3333, 0.0706], ["C", 0.5, 0.6667, 0.0706], ["C", 0.5, 0.1667, 0.0706], ["C", 0.6667, 0.5, 0.0706], ["C", 0.8333, 0.8333, 0.0706], ["C", 0.6667, 1.0, 0.0706], ["C", 0.8333, 0.3333, 0.0706], ["C", 0.0, 0.6667, 0.0706], ["C", 0.0, 0.1667, 0.0706], ["Si", 0.1667, 0.5, 0.1131], ["Si", 0.3333, 0.8333, 0.1131], ["Si", 0.1667, 1.0, 0.1131], ["Si", 0.3333, 0.3333, 0.1131], ["Si", 0.5, 0.6667, 0.1131], ["Si", 0.5, 0.1667, 0.1131], ["Si", 0.6667, 0.5, 0.1131], ["Si", 0.8333, 0.8333, 0.1131], ["Si", 0.6667, 1.0, 0.1131], ["Si", 0.8333, 0.3333, 0.1131], ["Si", 0.0, 0.6667, 0.1131], ["Si", 0.0, 0.1667, 0.1131], ["C", 0.1667, 0.6667, 0.1273], ["C", 0.3333, 0.0, 0.1273], ["C", 0.1667, 0.1667, 0.1273], ["C", 0.3333, 0.5, 0.1273], ["C", 0.5, 0.8333, 0.1273], ["C", 0.5, 0.3333, 0.1273], ["C", 0.6667, 0.6667, 0.1273], ["C", 0.8333, 0.0, 0.1273], ["C", 0.6667, 0.1667, 0.1273], ["C", 0.8333, 0.5, 0.1273], ["C", 0.0, 0.8333, 0.1273], ["C", 0.0, 0.3333, 0.1273], ["Si", 0.1667, 0.6667, 0.1697], ["Si", 0.3333, 0.0, 0.1697], ["Si", 0.1667, 0.1667, 0.1697], ["Si", 0.3333, 0.5, 0.1697], ["Si", 0.5, 0.8333, 0.1697], ["Si", 0.5, 0.3333, 0.1697], ["Si", 0.6667, 0.6667, 0.1697], ["Si", 0.8333, 0.0, 0.1697], ["Si", 0.6667, 0.1667, 0.1697], ["Si", 0.8333, 0.5, 0.1697], ["Si", 0.0, 0.8333, 0.1697], ["Si", 0.0, 0.3333, 0.1697], ["C", 1.0, 0.5, 0.1837], ["C", 0.1667, 0.8333, 0.1837], ["C", 0.0, 0.0, 0.1837], ["C", 0.1667, 0.3333, 0.1837], ["C", 0.3333, 0.6667, 0.1837], ["C", 0.3333, 0.1667, 0.1837], ["C", 0.5, 0.5, 0.1837], ["C", 0.6667, 0.8333, 0.1837], ["C", 0.5, 1.0, 0.1837], ["C", 0.6667, 0.3333, 0.1837], ["C", 0.8333, 0.6667, 0.1837], ["C", 0.8333, 0.1667, 0.1837], ["Si", 1.0, 0.5, 0.2262], ["Si", 0.1667, 0.8333, 0.2262], ["Si", 0.0, 0.0, 0.2262], ["Si", 0.1667, 0.3333, 0.2262], ["Si", 0.3333, 0.6667, 0.2262], ["Si", 0.3333, 0.1667, 0.2262], ["Si", 0.5, 0.5, 0.2262], ["Si", 0.6667, 0.8333, 0.2262], ["Si", 0.5, 1.0, 0.2262], ["Si", 0.6667, 0.3333, 0.2262], ["Si", 0.8333, 0.6667, 0.2262], ["Si", 0.8333, 0.1667, 0.2262], ["C", 0.1667, 0.6667, 0.2404], ["C", 0.3333, 0.0, 0.2404], ["C", 0.1667, 0.1667, 0.2404], ["C", 0.3333, 0.5, 0.2404], ["C", 0.5, 0.8333, 0.2404], ["C", 0.5, 0.3333, 0.2404], ["C", 0.6667, 0.6667, 0.2404], ["C", 0.8333, 0.0, 0.2404], ["C", 0.6667, 0.1667, 0.2404], ["C", 0.8333, 0.5, 0.2404], ["C", 0.0, 0.8333, 0.2404], ["C", 0.0, 0.3333, 0.2404], ["H", 0.1667, 0.6667, 0.2644], ["H", 0.3333, 0.0, 0.2644], ["H", 0.1667, 0.1667, 0.2644], ["H", 0.3333, 0.5, 0.2644], ["H", 0.5, 0.8333, 0.2644], ["H", 0.5, 0.3333, 0.2644], ["H", 0.6667, 0.6667, 0.2644], ["H", 0.8333, 0.0, 0.2644], ["H", 0.6667, 0.1667, 0.2644], ["H", 0.8333, 0.5, 0.2644], ["H", 0.0, 0.8333, 0.2644], ["H", 0.0, 0.3333, 0.2644], ["O", 0.8896, 0.4173, 0.8958], ["O", 0.5948, 0.2903, 0.8456], ["O", 0.8555, 0.1624, 0.6536], ["Ti", 0.5208, 0.3409, 0.9398], ["O", 0.6839, 0.2391, 0.7604], ["O", 0.9871, 0.3791, 0.7694], ["O", 0.6576, 0.3348, 0.9637], ["Ti", 0.4955, 0.3347, 0.6767], ["O", 0.8542, 0.5439, 0.7525], ["O", 0.7971, 0.8541, 0.9072], ["O", 0.9645, 0.726, 0.9064], ["O", 0.4568, 0.652, 0.892], ["Ti", 0.0159, 0.2714, 0.7972], ["O", 0.1299, 0.753, 0.7803], ["O", 0.1618, 0.8434, 0.9626], ["O", 0.4854, 0.1094, 0.7092], ["O", 0.823, 0.6347, 0.6511], ["O", 0.3229, 0.6571, 0.6517], ["O", 0.497, 0.479, 0.6529], ["Ti", 0.6479, 0.4521, 0.8262], ["O", 0.9737, 0.0056, 0.9619], ["Ti", 0.4986, 0.5099, 0.8823], ["Ti", 0.3147, 0.3004, 0.7871], ["O", 0.6084, 0.6434, 0.72], ["O", 0.9459, 0.6454, 0.7006], ["Ti", 0.9369, 0.6873, 0.783], ["Ca", 0.159, 0.0104, 0.6843], ["O", 0.1482, 0.4058, 0.8966], ["O", 0.8595, 0.8704, 0.8387], ["Ca", 0.9907, 0.6178, 0.8627], ["Ti", 0.7443, 0.9322, 0.8206], ["O", 0.0829, 0.0889, 0.8627], ["Ti", 0.3508, 0.7428, 0.8802], ["O", 0.5076, 0.4869, 0.9642], ["Ca", 0.4405, 0.6153, 0.6865], ["O", 0.1519, 0.6508, 0.9028], ["Ti", 0.8247, 0.9636, 0.6778], ["O", 0.5114, 0.4292, 0.7976], ["Ca", 0.1592, 0.1707, 0.9319], ["O", 0.0227, 0.1707, 0.704], ["O", 0.3919, 0.9683, 0.7716], ["Ti", 0.8036, 0.697, 0.9248], ["Ti", 0.071, 0.964, 0.8312], ["O", 0.5012, 0.01, 0.9663], ["Ti", 0.8525, 0.3772, 0.744], ["O", 0.407, 0.8062, 0.7052], ["Ti", 0.0128, 0.3062, 0.6799], ["O", 0.8504, 0.569, 0.816], ["O", 0.3539, 0.1761, 0.6527], ["Ti", 0.2063, 0.9689, 0.772], ["O", 0.2088, 0.3627, 0.8107], ["O", 0.0007, 0.4949, 0.96], ["O", 0.3445, 0.4446, 0.7558], ["Ca", 0.9317, 0.9915, 0.7487], ["O", 0.1507, 0.3329, 0.6519], ["O", 0.6478, 0.5263, 0.9122], ["O", 0.3617, 0.8769, 0.9106], ["Ti", 0.534, 0.9773, 0.6919], ["Ti", 0.8332, 0.4994, 0.6759], ["Ca", 0.35, 0.1663, 0.8723], ["O", 0.5094, 0.9955, 0.6523], ["O", 0.883, 0.3575, 0.7041], ["Ti", 0.5154, 0.0371, 0.9275], ["O", 0.8716, 0.8595, 0.7038], ["O", 0.712, 0.0028, 0.7039], ["O", 0.6681, 0.0308, 0.9141], ["O", 0.1316, 0.8513, 0.8445], ["Ti", 0.0353, 0.4662, 0.92], ["O", 0.1689, 0.3438, 0.9619], ["Ti", 0.1629, 0.8331, 0.9223], ["O", 0.6579, 0.3336, 0.652], ["Ti", 0.2148, 0.3275, 0.7272], ["O", 0.3685, 0.1923, 0.7593], ["O", 0.4348, 0.8761, 0.8537], ["O", 0.6759, 0.8351, 0.6531], ["Ti", 0.1763, 0.4096, 0.855], ["Ca", 0.3431, 0.7901, 0.8088], ["O", 0.2414, 0.1126, 0.8094], ["O", 0.18, 0.4537, 0.7059], ["O", 0.9424, 0.1275, 0.9088], ["Ca", 0.7223, 0.2102, 0.8754], ["O", 0.8672, 0.0747, 0.7941], ["Ca", 0.5574, 0.6356, 0.7694], ["O", 0.6405, 0.5725, 0.8531], ["O", 0.1401, 0.9617, 0.7362], ["O", 0.9876, 0.9976, 0.652], ["O", 0.5765, 0.8072, 0.8026], ["O", 0.988, 0.3168, 0.8364], ["Ti", 0.8048, 0.0083, 0.9412], ["O", 0.0145, 0.898, 0.7902], ["O", 0.7599, 0.0323, 0.8552], ["O", 0.2048, 0.0032, 0.9088], ["Ti", 0.892, 0.002, 0.8783], ["O", 0.9877, 0.4823, 0.6529], ["O", 0.5327, 0.2009, 0.9094], ["Ti", 0.4943, 0.1334, 0.7499], ["O", 0.3347, 0.6847, 0.9636], ["O", 0.12, 0.2104, 0.7635], ["Ca", 0.1762, 0.6806, 0.6848], ["O", 0.6759, 0.8461, 0.9633], ["O", 0.3463, 0.3922, 0.8574], ["Ca", 0.3532, 0.5308, 0.9383], ["O", 0.3868, 0.3468, 0.91], ["O", 0.225, 0.6002, 0.8487], ["O", 0.804, 0.7365, 0.7608], ["O", 0.3579, 0.1935, 0.9623], ["O", 0.169, 0.8436, 0.6538], ["O", 0.3479, 0.3099, 0.7028], ["Ti", 0.7829, 0.6646, 0.7211], ["O", 0.6696, 0.4511, 0.7014], ["O", 0.8314, 0.6749, 0.9634], ["O", 0.8254, 0.1561, 0.9645]]}, "definitions": "The barrier for holes is the channel's valence edge less the insulator's, and that for electrons is the insulator's conduction edge less the channel's. By our own rule, the glass's valence edge passes over one filled level for every 20 anions, which in oxides usually puts it 0.2 to 0.7 eV under the highest, and with nitrogen can put it further. Its conduction edge passes over up to as many empty levels that are spread over fewer than ten atoms.", "run_times": ["r²SCAN and HSE06 on the channel's crystal (8 atoms): 8 s on 16 vCPUs (Intel Xeon).", "melt, quench and vibrations of the glass with PET-MAD, 6 runs (108 atoms): 1,785 to 2,761 s each on 4 vCPUs (AMD EPYC).", "r²SCAN relaxation of the glass in the DFT code, 6 runs (108 atoms): 298 to 961 s each on 16 vCPUs (Intel Xeon).", "levels of the glass in the DFT code, once with HSE06 and twice with dielectric-dependent PBE0, 6 runs (108 atoms): 415 to 753 s each on 16 vCPUs (Intel Xeon).", "melt and quench of the insulator on the channel with PET-MAD, 10 runs (280 atoms): 1,020 to 1,749 s each on 16 vCPUs (AMD EPYC, Intel Xeon).", "r²SCAN relaxation of the stack in the DFT code, 10 runs (376 atoms): 242 to 512 s each on 16 vCPUs (Intel Xeon)."]}